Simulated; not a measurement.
{"formula": "ZrFeCoSi2", "space_group": "I-4m2", "property": "Bader charges", "method": {"name": "r²SCAN, with Bader's analysis of the density", "program": "our DFT code", "known_error": "In our tests on over 100 crystals, our DFT code's and VASP's mean charges of an element differed by 0.01 e in the median, and by about 0.3 e at most, in perchlorates, where our DFT code's match a calculation with all the electrons."}, "notes": ["A Bader charge is not an oxidation state: in a salt it's usually smaller, and in an alloy it also counts how the atoms share the space.", "Our own script averages the atoms' charges, and gives any maximum of the density on a bond between two like atoms of a non-metal or metalloid to those atoms.", "Electrons between the atoms, as in an electride, count as an atom's unless the density has a maximum there.", "The remaining notes are on the crystal's structure and ground state.", "r²SCAN puts the magnetic metals Cr, Fe and Co too low in energy beside many of their compounds, so one that has been made can seem unstable, most of all where that element is among its competing phases."], "structure": {"cell": {"a": 3.784, "c": 9.377}, "sites": [["Zr", "2a", 0, 0, 0], ["Fe", "2c", 0, 0.5, 0.25], ["Co", "2d", 0, 0.5, 0.75], ["Si", "4e", 0, 0, 0.3731]], "relaxed_in": "r²SCAN", "starting_structure": "a calculated one from the Open Quantum Materials Database"}, "values": {"mean_charges_e": {"Zr": 1.74, "Fe": -0.64, "Co": -0.8, "Si": -0.15}, "mean_basin_volumes_Å3": {"Zr": 13.5, "Fe": 13.0, "Co": 13.2, "Si": 13.7}}, "ground_state": {"method": "r²SCAN", "program": "our DFT code", "energy_above_hull_meV_per_atom": 27, "magnetic_order": "none"}, "run_times": {"this_property": ["Our DFT code, r²SCAN single point with Bader charges (5 atoms, 1,568 k-points): 33 s on 4 vCPUs (AMD EPYC)."]}}